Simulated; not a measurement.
{"formula": "Sr2IrAu3Sn4", "space_group": "P-4m2", "property": "electric field gradients and quadrupole couplings", "method": {"name": "r²SCAN", "program": "our DFT code", "known_error": "These runs use's own PAW data, which differ from the ground state's."}, "notes": ["The gradients are for atoms at rest. Vzz is the tensor's principal value of largest size. A coupling is the size of eQVzz/h, for the isotope's tabulated quadrupole moment Q (Stone, IAEA, INDC(NDS)-0833, 2021). A site's number counts its element's sites in the structure's order.", "Spin–orbit coupling is left out, which can move the gradients at and beside Ir, Au and Sn. In our tests it moved some heavy elements' by next to nothing, and Bi's in Bi₂Se₃ by over half."], "caution": "Some of these results are doubtful; see the notes after them.", "structure": {"cell": {"a": 4.668, "c": 11.219}, "sites": [["Sr", "2g", 0, 0.5, 0.2395], ["Ir", "1a", 0, 0, 0], ["Au", "1b", 0.5, 0.5, 0], ["Au", "2g", 0, 0.5, 0.6412], ["Sn", "1c", 0.5, 0.5, 0.5], ["Sn", "1d", 0, 0, 0.5], ["Sn", "2g", 0, 0.5, 0.8809]], "relaxed_in": "r²SCAN", "starting_structure": "a calculated one from the Alexandria database"}, "values": {"sites": {"Sr": {"Vzz_1e21_V_per_m2": -1.09, "asymmetry": 0.2, "isotope": "87Sr", "quadrupole_coupling_size_MHz": 8.04, "highest_NQR_line_MHz": 1.34}, "Ir": {"Vzz_1e21_V_per_m2": -3.15, "asymmetry": 0.0, "isotope": "191Ir", "quadrupole_coupling_size_MHz": 62.1, "highest_NQR_line_MHz": 31.0}, "Au1": {"Vzz_1e21_V_per_m2": 6.31, "asymmetry": 0.0, "Vzz_axis": "along c", "isotope": "197Au", "quadrupole_coupling_size_MHz": 83.5, "highest_NQR_line_MHz": 41.8}, "Au2": {"Vzz_1e21_V_per_m2": -4.9, "asymmetry": 0.39, "Vzz_axis": "along c (towards a neighbouring Sn)", "isotope": "197Au", "quadrupole_coupling_size_MHz": 64.8, "highest_NQR_line_MHz": 33.2}, "Sn1": {"Vzz_1e21_V_per_m2": -13.3, "asymmetry": 0.0}, "Sn2": {"Vzz_1e21_V_per_m2": -13.0, "asymmetry": 0.0}, "Sn3": {"Vzz_1e21_V_per_m2": -7.34, "asymmetry": 0.8}}}, "ground_state": {"method": "r²SCAN", "program": "our DFT code", "energy_above_hull_meV_per_atom": 72, "magnetic_order": "none"}, "repeats": [{"of": "a calculation of field gradients", "report": ["Electric field gradients at Au, by VASP in r²SCAN, for the crystal at rest. Vzz is the tensor's principal value of largest size, in 10²¹ V/m², and η its asymmetry. C_Q is the size of eQVzz/h, for ¹⁹⁷Au, which has spin 3/2 and Q = +547 mb. Every atom is held where it was in our DFT code's calculation of the field gradients.", "Au1: Vzz = +6.57 along c and η = 0, so ¹⁹⁷Au has C_Q = 86.9 MHz and its NQR line at 43.5 MHz.", "Au2: Vzz = −6.19 along c (towards a neighbouring Sn) and η = 0.34, so ¹⁹⁷Au has C_Q = 81.9 MHz and its NQR line at 41.7 MHz.", "Of these sites Au1 counts, since its gradient is the largest.", "Vzz at other sites: Sr −1.14, Ir −0.69, Sn1 −12.1, Sn2 −11.8, Sn3 −6.36.", "Spin–orbit coupling is left out, which can move the gradients at and beside Ir, Au and Sn.", "The number of sites follows from the structure, which the repeat holds, so it isn't checked.", "In our repeats of about 150 crystals, VASP's gradients of over 10²¹ V/m² at Os to Hg differed in size from those of our DFT code by a median 19%, and were the larger four times in five."]}], "notes_on_the_results": {"notes": ["By Löwdin's projections in our DFT code, Au1's d orbitals hold 9.63 electrons, and dxy + dx²−y² − (dxz + dyz)/2 − dz² is 0.00, with z along the axis of Vzz; Au2's d orbitals hold 9.63 electrons, and dxy + dx²−y² − (dxz + dyz)/2 − dz² is 0.00, with z along the axis of Vzz. These counts move charge from anions to cations, so they compare only between sites with like neighbours, and to about 0.03 electron. A positive imbalance makes Vzz more positive, but uneven p orbitals, which aren't counted, often outweigh it.", "The gradient at Au1 and Au2 is less sure than the known error says. Those of linear gold(I) were 11 to 38% too small, and those of square-planar gold(III) up to 1.9 mm/s off, most of all where the measured one is near zero.", "The gradient at Ir is less sure than the known error says.", "At Sr, Ir, Sn1, Sn2 and Sn3, a coarser mesh of k-points may change the gradient by up to a quarter, or by 0.04 × 10²¹ V/m² where it is small.", "Where the asymmetry is near 1, Vzz's sign and axis say little."]}, "run_times": {"this_property": ["Our DFT code, r²SCAN single point with electric field gradients (10 atoms, 1,620 k-points): 1.7 min on 4 vCPUs (Intel Xeon).", "Our DFT code, r²SCAN single point with electric field gradients on a coarser k-mesh as a check (10 atoms, 768 k-points): 52 s on 4 vCPUs (Intel Xeon).", "Our DFT code, r²SCAN single point (10 atoms, 384 k-points): 55 s on 4 vCPUs (Intel Xeon).", "Together these used 14 vCPU-minutes."]}}